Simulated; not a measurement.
{"formula": "YbRuIrSi2", "space_group": "I-4m2", "property": "electric field gradients and quadrupole couplings", "method": {"name": "r²SCAN", "program": "dft", "known_error": "These runs use the DFT code's usual PAW data, as the ground state did."}, "notes": ["The gradients are for atoms at rest. Vzz is the tensor's principal value of largest size. A coupling is the size of eQVzz/h, for the isotope's tabulated quadrupole moment Q (Stone, IAEA, INDC(NDS)-0833, 2021).", "Spin–orbit coupling is left out, which can move the gradients at and beside Yb and Ir. In our tests it moved some heavy elements' by next to nothing, and Bi's in Bi₂Se₃ by over half.", "The gradients are those of the magnetic state, whose order, uneven filling of the orbitals or slight distortion can give a site a gradient or an asymmetry that the structure's symmetry forbids. Where it makes a site's atoms differ, the largest is given. An NQR line leaves out the hyperfine field of that order, which would split it.", "The remaining notes are on the crystal's structure and ground state.", "r²SCAN binds trivalent Yb too weakly, by about 0.6 eV for each Yb atom beyond its usual error, and divalent YbCl₂ by 0.4, in our tests against measurement. It also puts Yb's filled 4f levels too high, which narrows the gap of a compound of divalent Yb or closes it."], "caution": "Some of these results are doubtful; see the notes after them.", "values": {"sites": {"Yb": {"Vzz_1e21_V_per_m2": null}, "Ru": {"Vzz_1e21_V_per_m2": 2.78, "asymmetry": 0.0, "isotope": "101Ru", "quadrupole_coupling_size_MHz": 30.9, "highest_NQR_line_MHz": 9.28}, "Ir": {"Vzz_1e21_V_per_m2": 14.2, "asymmetry": 0.0, "Vzz_axis": "along c", "isotope": "191Ir", "quadrupole_coupling_size_MHz": 280, "highest_NQR_line_MHz": 140}, "Si": {"Vzz_1e21_V_per_m2": 1.51, "asymmetry": 0.55}}}, "structure": {"cell": {"a": 4.115, "c": 9.699}, "sites": [["Yb", "2a", 0, 0, 0], ["Ru", "2c", 0, 0.5, 0.25], ["Ir", "2d", 0, 0.5, 0.75], ["Si", "4e", 0, 0, 0.3715]], "relaxed_in": "r²SCAN", "starting_structure": "a calculated one from the Open Quantum Materials Database"}, "ground_state": {"method": "r²SCAN", "program": "dft", "energy_above_hull_meV_per_atom": 0, "magnetic_order": "ferromagnetic"}, "notes_on_the_results": {"notes": ["In 10²¹ V/m², Vzz comes out as −16.7 (asymmetry 0.00) at Yb. That isn't given as a value, since the f shell may be partly filled, and this calculation can't be relied on for which of its orbitals are filled.", "By Löwdin's projections in the DFT code, Ir's d orbitals hold 8.09 electrons, and dxy + dx²−y² − (dxz + dyz)/2 − dz² is −0.14, with z along the axis of Vzz. These counts move charge from anions to cations, so they compare only between sites with like neighbours, and to about 0.03 electron. A positive imbalance makes Vzz more positive, but uneven p orbitals, which aren't counted, often outweigh it.", "The gradient at Ir is less sure than the known error says.", "At Ru and Si, a coarser mesh of k-points may change the gradient by up to a quarter, or by 0.04 × 10²¹ V/m² where it is small.", "The remaining notes are on the crystal's structure and ground state.", "DFT often gives a metal weak moments that the real one lacks, so this one's may not be real.", "Spin–orbit coupling takes the ground state's density of states at the Fermi level from 0.82 to 1.41 per eV per atom. So large a change may come from a sharp peak, and is then unreliable.", "Spin–orbit coupling takes the ground state's largest spin moment from 0.33 to 0.21 μB."]}, "run_times": {"this_property": ["r²SCAN single point with electric field gradients (5 atoms, 4,800 k-points, spin-polarised): 7.3 min on 4 vCPUs (Intel Xeon).", "r²SCAN single point with electric field gradients on a coarser k-mesh as a check (5 atoms, 2,304 k-points, spin-polarised): 4.5 min on 4 vCPUs (Intel Xeon).", "r²SCAN single point (5 atoms, 1,152 k-points, spin-polarised): 3.9 min on 4 vCPUs (Intel Xeon).", "Together these used 63 vCPU-minutes."]}}